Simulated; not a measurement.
{"formula": "Mn2ZrNbO8", "space_group": "Cmmm", "property": "orbital make-up of the electronic states", "method": {"name": "r²SCAN+U (U = 1.7 eV on Mn), with Löwdin's projections of the states", "program": "our DFT code", "known_error": "In our tests on eleven compounds of Cr to Ni, VASP's U, which acts on other orbitals than our DFT code's, gave the d states 1 to 9 points more of the valence edge, in one made the lowest empty state another band's, and moved the d states' centre up by up to 0.4 eV and the anion's p down by up to 0.6 in the five where those were compared, while another choice of orbitals often changes a share by 10 to 60% of itself."}, "notes": ["Our DFT code projects the states on free atoms' orbitals, made orthogonal by Löwdin's method, and our own script averages over energy, so counts and shares are approximate.", "A shell's centre is the mean energy of the middle 80% of its filled states, over all its element's atoms, and its marks are the means around their 10% and 90% points. Its count includes its share of the bonds, so a formally empty shell has one too.", "What a shell has below the lowest energy that is counted, as in the 2s bands of N, O and F, is left out, so its count can be short.", "Energies are from the Fermi level, and states are counted down to −12 eV. A shell may have gaps between its marks, so its centre is a mean and needn't be a level. Weight in a distant band can pull a mark far out, and the centre too.", "The U lowers the filled states of the shell that it acts on and raises the empty ones, so these figures depend on its size.", "Densities of states are of both spins, and are converged to about 5%, except beside narrow peaks and in dips. Those at the Fermi level are averaged over about 0.1 eV, so beside a steep edge they take in its tail.", "The rest of the states lies in shells that aren't named, such as most elements' outer s, or in no orbital, as between the atoms. Most metals' empty p shells aren't projected on, so their neighbours' counts and shares take in part of that weight.", "The remaining notes are on the crystal's structure and ground state.", "r²SCAN+U can choose the wrong magnetic order, or give one to a crystal that really has none."], "caution": "The crystal's structure or ground state is in some doubt; see the notes after the results.", "values": {"filled_shells": {"Mn 3d": {"electrons_per_atom": 4.8, "centre_eV": -4.72, "lower_mark_eV": -6.6, "upper_mark_eV": -1.9}, "Zr 4d": {"electrons_per_atom": 1.7, "centre_eV": -4.78, "lower_mark_eV": -6.6, "upper_mark_eV": -2.6}, "Nb 4d": {"electrons_per_atom": 2.5, "centre_eV": -5.18, "lower_mark_eV": -6.8, "upper_mark_eV": -2.7}, "O 2p": {"electrons_per_atom": 4.9, "centre_eV": -3.94, "lower_mark_eV": -6.3, "upper_mark_eV": -2.0}}, "states_at_the_fermi_level_per_eV_per_atom": 0.15, "mean_states_per_eV_per_atom_in_ranges_from_the_fermi_level": {"−1.5 to 0 eV": 0.077, "−0.3 to 0 eV": 0.16, "0 to 0.3 eV": 0.19, "0 to 1.5 eV": 0.17}, "shares_at_the_fermi_level_percent": {"Mn 3d": 48, "O 2p": 37, "Nb 4d": 5, "Zr 4d": 3, "the rest": 6}, "states_at_the_fermi_level_per_eV_per_atom_of_its_element": {"Mn 3d": 0.43, "Zr 4d": 0.056, "Nb 4d": 0.098, "O 2p": 0.085}}, "structure": {"cell": {"a": 6.557, "b": 6.653, "c": 6.107}, "sites": [["Mn", "4k", 0, 0, 0.2511], ["Zr", "2b", 0.5, 0, 0], ["Nb", "2c", 0.5, 0, 0.5], ["O", "4g", 0.1815, 0, 0], ["O", "4h", 0.1901, 0, 0.5], ["O", "8n", 0, 0.3016, 0.2616]], "relaxed_in": "r²SCAN+U (U = 1.7 eV on Mn)", "starting_structure": "a calculated one from the Alexandria database"}, "ground_state": {"method": "r²SCAN+U", "program": "our DFT code", "energy_above_hull_meV_per_atom": 86, "magnetic_order": "antiferromagnetic"}, "notes_on_the_results": {"notes": ["Within 1.5 eV of the Fermi level the density of states, per eV and atom and averaged over about 0.1 eV, is highest (0.59) at +1.00 eV. It stays above half of that from +0.83 to +1.08 eV. Within 1.5 eV of the Fermi level it is lowest (0.000) at the upper end of that range.", "The remaining notes are on the crystal's structure and ground state.", "The electrons with a U may settle in several states, and this is the lowest that a search found in this cell.", "The ground state's Fermi level lies about 0.7 eV above a gap of about 0.5 eV, with 1 electron between them for every 12 atoms.", "The crystal comes out as a metal with its U, which suits insulators: a U favours moments, and an order of charges or orbitals that would open a gap can be missed."]}, "run_times": {"this_property": ["Our DFT code, r²SCAN+U single point with density of states (12 atoms, 384 k-points, 2,156-point k-mesh for the density of states, spin-polarised): 79 s on 16 vCPUs (AMD EPYC)."]}}